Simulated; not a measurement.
{"formula": "Mg2MnO3", "space_group": "P-3m1", "property": "band gap and magnetic moments under pressure", "method": {"name": "r²SCAN+U (U = 1.7 eV on Mn), from cells of slightly less and more volume with the shape and atoms relaxed, at 0 K", "program": "dft", "known_error": "In our tests of r²SCAN on nine mostly stiff crystals without moments, the gap's dE/d ln V was on average 1.0 eV from the measured one and its dE/dP 7 meV per GPa, though a soft crystal's error per GPa can be many times that, and those tests say nothing of a magnet's slopes."}, "notes": ["The remaining notes are on the crystal's structure and ground state.", "In our tests on oxides of divalent Mn or Ni, the gap in r²SCAN with a U was mostly too narrow, by up to 1.8 eV.", "r²SCAN+U can choose the wrong magnetic order, or give one to a crystal that really has none."], "caution": "The crystal's structure or ground state is in some doubt; see the notes after the results.", "values": {"gap_slope_with_pressure_meV_per_GPa": 28.4, "gap_slope_with_log_volume_eV": -4.64, "least_direct_gap_slope_with_log_volume_eV": -4.59, "log_moment_slope_with_log_volume": 0.09, "hydrostatic_bulk_modulus_GPa": 164}, "structure": {"cell": {"a": 3.022, "c": 7.479}, "sites": [["Mg", "2d", "1/3", "2/3", 0.3385], ["Mn", "1a", 0, 0, 0], ["O", "1b", 0, 0, 0.5], ["O", "2d", "1/3", "2/3", 0.8196]], "relaxed_in": "r²SCAN+U (U = 1.7 eV on Mn)", "starting_structure": "a calculated one from the Open Quantum Materials Database"}, "ground_state": {"method": "r²SCAN+U", "program": "dft", "energy_above_hull_meV_per_atom": 15, "band_gap_eV": 3.22, "magnetic_order": "antiferromagnetic"}, "notes_on_the_results": {"notes": ["With 2% less and more volume (steps of 0.02 in ln V), and the shape and atoms relaxed, in the same magnetic order, the pressure changes by +3.41 and −3.14 GPa, which is a bulk modulus of 164 GPa. Each 1% of volume changes a by 0.35% and c by 0.31%.", "The r²SCAN+U gap changes by +93 meV when squeezed and by −92 meV when stretched, so dE/d ln V is −4.64 eV and dE/dP is 28.4 meV per GPa.", "The least direct gap changes by +93 meV when squeezed and by −91 meV when stretched, so its dE/d ln V is −4.59 eV and its dE/dP is 28.1 meV per GPa.", "The integral of the spin density's size, which is 0.80 μB per atom, changes by −0.19% when squeezed and by +0.19% when stretched, so d ln m/d ln V is 0.09.", "The remaining notes are on the crystal's structure and ground state.", "A non-collinear magnetic order, of which none was calculated, is likely to be lower.", "In its magnetic order, a distortion shifts atoms by up to 0.03 Å, which is averaged out in the structure that is given."]}, "run_times": {"this_property": ["r²SCAN+U relaxation in a fixed cell, 7 runs (24 atoms, 144 k-points, spin-polarised): from 17 s (1 step) to 33 s (4 steps) on 16 vCPUs (AMD EPYC), summing to 2.8 min.", "r²SCAN+U single point with band energies, 3 runs (24 atoms, 144 k-points, bands at 38 k-points, spin-polarised): 16 to 17 s each on 16 vCPUs (AMD EPYC), summing to 49 s.", "Together these used 57 vCPU-minutes."]}}